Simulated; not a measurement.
{"formula": "PdV2Te6", "space_group": "C2/m", "property": "band gap", "method": {"name": "HSE06, without phonons or spin–orbit coupling", "program": "dft", "known_error": "In our tests HSE06 left no gap in two magnets that are measured to have one of about 1 eV or more."}, "notes": ["The calculation keeps the crystal's symmetry, so it could miss a gap that needs orbitals or charges to order, or atoms to pair.", "The remaining notes are on the crystal's structure and ground state.", "r²SCAN+rVV10 can give a metal moments that are too large, or that the real one lacks, and can choose the wrong order."], "structure": {"cell": {"a": 13.954, "b": 3.832, "c": 8.969, "beta": 102.98}, "sites": [["Pd", "2a", 0, 0, 0], ["V", "4i", 0.3142, 0, 0.6375], ["Te", "4i", 0.0416, 0, 0.3099], ["Te", "4i", 0.3204, 0, 0.3452], ["Te", "4i", 0.361, 0, 0.9504]], "relaxed_in": "r²SCAN+rVV10", "starting_structure": "a calculated one from the Alexandria database"}, "values": {"band_gap_eV": 0.0}, "ground_state": {"method": "r²SCAN+rVV10", "program": "dft", "energy_above_hull_meV_per_atom": 70, "band_gap_eV": 0.0, "band_gap_with_spin_orbit_eV": 0.0, "magnetic_order": "antiferromagnetic"}, "run_times": {"this_property": ["HSE06 single point with band energies, 2 runs (18 atoms, 40 k-points, bands at 9 k-points, spin-polarised): 2.5 to 2.8 min each on 32 vCPUs (AMD EPYC).", "PBEsol+U single point, 6 runs (18 atoms, 12 k-points, spin-polarised): 18 to 60 s each on 4 vCPUs (AMD EPYC), summing to 3.7 min.", "PBEsol+U search for the lowest filling of the orbitals (18 atoms, 12 k-points, spin-polarised, light settings): 22 s on 4 vCPUs (AMD EPYC).", "Together these used 3.1 vCPU-hours."]}}